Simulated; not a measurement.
{"formula": "CsPbI3", "space_group": "Pnma", "property": "relaxed structure and ground state", "method": {"name": "PBEsol", "program": "VASP 6.6.1", "in_general": "The crystal is relaxed with density functional theory in VASP, a plane-wave PAW code, using PBEsol, a GGA functional, with spin. DFT starts from a learned potential's guess (PET-MAD or PET-OMat) where that lies near the starting structure, and from the starting structure too where the guess goes far. A few collinear magnetic orders are tried wherever a moment survives, and the relaxation keeps the starting symmetry unless such an order lowers it. All this is at 0 K, for perfectly ordered crystals, without zero-point energy, spin–orbit coupling, a Hubbard U or long-range dispersion forces. VASP gives the energies, forces and stresses, and our own optimiser moves the atoms and the cell, with the stress corrected for the finite cutoff.", "caveats": ["Spin–orbit coupling, which is left out, may narrow this gap. In our tests on 186 insulators with lead, pooled over methods from PBE and r²SCAN to hybrids and G₀W₀, it took 0.3 eV off the gap in the median, and up to 1.4.", "Two forms have this group. This is the yellow one, and the black perovskite is calculated apart."]}, "values": {"volume_Å3_per_atom": 43.74, "density_g_per_cm3": 5.47, "formation_energy_eV_per_atom": -1.014, "band_gap_eV": 2.38, "least_direct_gap_eV": 2.42, "magnetic_order": "none"}, "structure": {"cell": {"a": 10.406, "b": 4.759, "c": 17.668}, "sites": [["Cs", "4c", 0.0815, 0.25, 0.1722], ["Pb", "4c", 0.3386, 0.25, 0.9395], ["I", "4c", 0.2009, 0.25, 0.7852], ["I", "4c", 0.3403, 0.25, 0.5013], ["I", "4c", 0.4675, 0.25, 0.1124]], "relaxed_in": "PBEsol", "starting_structure": "a measured one from the Crystallography Open Database", "before_relaxation": {"space_group": "Pnma", "cell": {"a": 10.45, "b": 4.796, "c": 17.76}, "sites": [["Cs", "4c", 0.0843, 0.25, 0.1709], ["Pb", "4c", 0.3397, 0.25, 0.938], ["I", "4c", 0.2009, 0.25, 0.7872], ["I", "4c", 0.3367, 0.25, 0.5016], ["I", "4c", 0.4681, 0.25, 0.1145]]}}, "measured": ["Measured at 295 K: a = 10.450 Å, b = 4.796 Å and c = 17.760 Å (Straus et al., Journal of the American Chemical Society, 2019; COD 4127358). The relaxed volume is 1.7% smaller. In the measured cell, the relaxed fractional coordinates put every atom within 0.04 Å of its measured place."], "notes_on_the_results": {"notes": ["Relaxed CsPbI₃: space group Pnma, 20 atoms in the primitive cell, 43.74 Å³ per atom, 5.47 g/cm³", "Neighbours: Cs has 9 I at 3.84 to 4.15 Å. Pb has 6 I at 3.08 to 3.34 Å [PbI₆ octahedron, angles 85 to 96°]. I1 has 1 Pb at 3.08 Å and 4 Cs (2 at 3.84 and 2 at 3.86 Å). I2 has 2 Pb at 3.21 Å (96° apart) and 3 Cs (2 at 3.93 and 1 at 3.96 Å). I3 has 3 Pb (2 at 3.25 and 1 at 3.34 Å) and 2 Cs at 3.99 and 4.15 Å.", "Formation energy: −1.014 eV per atom, from bcc Cs (space group Im-3m), fcc Pb (space group Fm-3m) and solid I₂ (space group Cmce).", "Magnetism: no moments survive from a start with parallel spins.", "Band gap (PBEsol): 2.38 eV, indirect, from a point near k = (0, 0.17, 0) to the zone-boundary point k = (0.5, 0, 0.5). The least direct gap is 2.42 eV, at a point near k = (0.43, 0, 0). Spin–orbit coupling, which is left out, may narrow this gap. In our tests on 186 insulators with lead, pooled over methods from PBE and r²SCAN to hybrids and G₀W₀, it took 0.3 eV off the gap in the median, and up to 1.4. Here k is in the reciprocal axes of the conventional cell."]}, "run_times": {"this_calculation": ["VASP, PBEsol single point (20 atoms, 6 k-points, spin-polarised, light settings): 99 s on 32 vCPUs (Intel Xeon).", "The learned potential PET-OMat, finite-difference Hessian to precondition DFT's relaxation, 2 runs (20 atoms): 13 to 14 s each on 4 vCPUs (AMD EPYC).", "VASP, PBEsol relaxation, 2 runs (20 atoms): 2.7 min (6 k-points, 4 steps) and 9.9 min (30 k-points, 3 steps) on 32 vCPUs.", "VASP, PBEsol single point with band energies (20 atoms, 12 k-points, bands at 76 k-points): 11 min on 32 vCPUs (Intel Xeon).", "Together these used 14 vCPU-hours."]}}